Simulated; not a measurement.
{"formula": "Au5ZnBi", "space_group": "P4/mmm", "property": "orbital make-up of the electronic states", "method": {"name": "r²SCAN, with Löwdin's projections of the states", "program": "our DFT code", "known_error": "In our tests on 61 crystals, our DFT code and VASP agreed within 0.05 eV on a centre and 1 point on a share nine times in ten, but another choice of orbitals often changes a share by 10 to 60% of itself, and typically moves a centre by 0.1 eV, or by 0.3 for an early metal's d and 0.7 for a metal's p."}, "notes": ["Our DFT code projects the states on free atoms' orbitals, made orthogonal by Löwdin's method, and our own script averages over energy, so counts and shares are approximate.", "A shell's centre is the mean energy of the middle 80% of its filled states, over all its element's atoms, and its marks are the means around their 10% and 90% points. Its count includes its share of the bonds, so a formally empty shell has one too.", "In our tests against measurement (in arXiv:1505.05245 and arXiv:2007.11150), r²SCAN put the d states of Zn and Cd 1.6 to 3.2 eV too high.", "Energies are from the Fermi level, and states are counted down to −12 eV, or −17 for Zn 3d, Bi 6s and Bi 6p. A shell may have gaps between its marks, so its centre is a mean and needn't be a level. Weight in a distant band can pull a mark far out, and the centre too.", "Densities of states are of both spins, and are converged to about 5%, except beside narrow peaks and in dips. Those at the Fermi level are averaged over about 0.1 eV, so beside a steep edge they take in its tail.", "These states are calculated without spin–orbit coupling, which would split Au 5d and Bi 6p."], "caution": "Some of these results are doubtful; see the notes after them.", "structure": {"cell": {"a": 3.986, "c": 8.779}, "sites": [["Au", "1a", 0, 0, 0], ["Au", "4i", 0, 0.5, 0.237], ["Zn", "1c", 0.5, 0.5, 0], ["Bi", "1b", 0, 0, 0.5]], "relaxed_in": "r²SCAN", "starting_structure": "a calculated one from the Alexandria database"}, "values": {"filled_shells": {"Au 5d": {"electrons_per_atom": 9.7, "centre_eV": -4.61, "lower_mark_eV": -6.4, "upper_mark_eV": -2.8}, "Zn 3d": {"electrons_per_atom": 10.0, "centre_eV": -7.84, "lower_mark_eV": -8.0, "upper_mark_eV": -6.9}, "Bi 6s": {"electrons_per_atom": 2.0, "centre_eV": -10.99, "lower_mark_eV": -12.1, "upper_mark_eV": -4.1}, "Bi 6p": {"electrons_per_atom": 3.3, "centre_eV": -3.24, "lower_mark_eV": -6.4, "upper_mark_eV": -0.5}}, "states_at_the_fermi_level_per_eV_per_atom": 0.28, "mean_states_per_eV_per_atom_in_ranges_from_the_fermi_level": {"−1.5 to 0 eV": 0.32, "−0.3 to 0 eV": 0.31, "0 to 0.3 eV": 0.3, "0 to 1.5 eV": 0.32}, "shares_at_the_fermi_level_percent": {"Bi 6p": 28, "Au 5d": 20, "Bi 6s": 1, "the rest": 51}, "states_at_the_fermi_level_per_eV_per_atom_of_its_element": {"Au 5d": 0.08, "Zn 3d": 0.003, "Bi 6s": 0.014, "Bi 6p": 0.55}}, "ground_state": {"method": "r²SCAN", "program": "our DFT code", "energy_above_hull_meV_per_atom": 68, "magnetic_order": "none"}, "notes_on_the_results": {"notes": ["Within 1.5 eV of the Fermi level the density of states, per eV and atom and averaged over about 0.1 eV, is highest (0.44) at −0.50 eV. Within 1.5 eV of the Fermi level it is lowest (0.22) at −1.30 eV.", "The rest of the states lies in shells that aren't named, such as most elements' outer s, or in no orbital, as between the atoms. At the Fermi level it is so large that the named shells are a poor description. Most metals' empty p shells aren't projected on, so their neighbours' counts and shares take in part of that weight."]}, "run_times": {"this_property": ["Our DFT code, r²SCAN single point with density of states (7 atoms, 324 k-points, 2,312-point k-mesh for the density of states): 45 s on 4 vCPUs (AMD EPYC)."]}}